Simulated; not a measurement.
{"series": "H replaced by Cl (1/8 for each (1×1) cell), on H-ended (100) faces of the class: group IV", "what_changes": "the material, and with it the slab's cell and thickness", "about": "These values are gathered from the members' own records, and the series may have further members that aren't given here. A pair of members is compared in the methods that have both. The methods disagree on it if two put it in opposite orders, each by more than any stated margin, and it's otherwise too close to tell if one is within that margin. Signs are counted likewise. A percentage is null where the mean size is within the margin. Agreement between methods doesn't show that they're right.", "quantities": [{"quantity": "the mean energy of H(surface) + HCl(g) → Cl(surface) + H₂(g), in eV"}, {"quantity": "the rise of the vacuum level over the slab's inside, in eV", "methods_and_checks": ["r²SCAN+rVV10, on the lowest structures that a search on learned potentials and DFT's relaxations found. A mean or a change counts from the starting surface. RPBE, rev-vdW-DF2 and HSE06 are single points on the r²SCAN+rVV10 structures and lattice, and of those only rev-vdW-DF2 has dispersion. The cell keeps the untreated lattice, so a modified layer can be strained. Energies have no zero-point, thermal or spin–orbit terms, and none is a barrier. Against measurements, r²SCAN+rVV10 overbound atoms on metals by a mean 12% of their bonds (28% for halogens), where RPBE erred by 5%, and its shifts of levels were off by 38%. Both missed our marks. No binding energy was checked on a semiconductor."], "agreement": {"margin": 0.03, "all methods": {"on_each_pair's_order": {"agree": 2, "disagree": 0, "too_close_to_tell": 1}}, "RPBE against r²SCAN+rVV10": {"on_each_pair's_order": {"agree": 2, "disagree": 0, "too_close_to_tell": 1}, "mean_difference": -0.0133, "mean_absolute_difference_as_percent_of_the_mean_size": 5.6}, "rev-vdW-DF2 against r²SCAN+rVV10": {"on_each_pair's_order": {"agree": 2, "disagree": 0, "too_close_to_tell": 1}, "mean_difference": -0.0133, "mean_absolute_difference_as_percent_of_the_mean_size": 5.6}, "HSE06 against r²SCAN+rVV10": {"on_each_pair's_order": {"agree": 2, "disagree": 0, "too_close_to_tell": 1}, "mean_difference": 0.01, "mean_absolute_difference_as_percent_of_the_mean_size": 4.2}}}]}